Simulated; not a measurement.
{"formula": "Zr4Co2Ga5", "space_group": "P2/m", "property": "Bader charges", "method": {"name": "r²SCAN, with Bader's analysis of the density", "program": "our DFT code", "known_error": "In our tests on over 100 crystals, our DFT code's and VASP's mean charges of an element differed by 0.01 e in the median, and by about 0.3 e at most, in perchlorates, where our DFT code's match a calculation with all the electrons."}, "notes": ["Sites are numbered by element in the order of the structure's list, and are given only where an element's atoms differ by 0.05 e or more.", "A Bader charge is not an oxidation state: in a salt it's usually smaller, and in an alloy it also counts how the atoms share the space.", "Our own script averages the atoms' charges, and gives any maximum of the density on a bond between two like atoms of a non-metal or metalloid to those atoms.", "Electrons between the atoms, as in an electride, count as an atom's unless the density has a maximum there.", "The remaining notes are on the crystal's structure and ground state.", "r²SCAN puts the magnetic metals Cr, Fe and Co too low in energy beside many of their compounds, so one that has been made can seem unstable, most of all where that element is among its competing phases.", "r²SCAN can give a metal moments that are too large, or that the real one lacks, and can choose the wrong order."], "structure": {"cell": {"a": 6.824, "b": 3.202, "c": 8.715, "beta": 94.5}, "sites": [["Zr", "2m", 0.2635, 0, 0.555], ["Zr", "2m", 0.3317, 0, 0.1319], ["Co", "2n", 0.4304, 0.5, 0.3595], ["Ga", "1b", 0, 0.5, 0], ["Ga", "2n", 0.0542, 0.5, 0.3074], ["Ga", "2n", 0.3159, 0.5, 0.8421]], "relaxed_in": "r²SCAN", "starting_structure": "a calculated one from the Alexandria database"}, "values": {"mean_charges_e": {"Zr": 1.37, "Co": -1.17, "Ga": -0.63}, "charges_of_unlike_sites_e": {"Zr1": 1.42, "Zr2": 1.33}, "mean_basin_volumes_Å3": {"Zr": 14.8, "Co": 15.9, "Ga": 19.7}}, "ground_state": {"method": "r²SCAN", "program": "our DFT code", "energy_above_hull_meV_per_atom": 109, "magnetic_order": "antiferromagnetic"}, "run_times": {"this_property": ["Our DFT code, r²SCAN single point with Bader charges (22 atoms, 240 k-points, spin-polarised): 71 s on 16 vCPUs (AMD EPYC)."]}}